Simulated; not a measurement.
{"formula": "InGaAl2Cl8", "space_group": "P-3m1", "property": "relaxed structure and formation energy", "method": {"name": "r²SCAN+rVV10", "program": "dft"}, "notes": ["A learned potential took the relaxation's first steps, and DFT finished it. No distortion of lower symmetry was looked for, except any that an order of spins or orbitals brings, so the crystal may be unstable against one.", "The hull is built from a list of measured and predicted phases of these elements, in the same method. Most of those were relaxed by a learned potential and then loosely by DFT, which in a few left the potential's cell as it was.", "A label such as Cl1 counts that element's sites, in the structure's order.", "The formation energy is relative to fcc In, α-Ga, fcc Al and Cl₂ molecules.", "Our list of phases has no other structure of this formula, so none was compared.", "The gap of a halide in r²SCAN+rVV10 is typically 25 to 35% too narrow, by our tests."], "values": {"formation_energy_eV_per_atom": -1.505, "energy_above_hull_meV_per_atom": 76, "cohesive_energy_eV_per_atom": 3.48, "band_gap_eV": 4.19, "gap_is_direct": false, "least_direct_gap_eV": 4.26, "density_g_per_cm3": 2.16, "volume_Å3_per_atom": 33.51, "magnetic_order": "none", "dimensions_of_bonding": 3, "is_polar": false, "nearest_neighbours_Å": {"Al–Cl": 2.12, "Ga–Cl": 2.99, "In–Cl": 3.24}, "neighbours": {"In": "6 Cl at 3.24 Å", "Ga": "6 Cl at 2.99 Å", "Al": "4 Cl (1 at 2.12 and 3 at 2.15 Å) [AlCl₄ tetrahedron]", "Cl1": "1 Al at 2.12 Å", "Cl2": "1 Al at 2.15 Å, 1 Ga at 2.99 Å and 1 In at 3.24 Å"}, "lowest_mixture_of_other_formulas": [{"formula": "InAlCl4", "space_group": "P2_1/c", "share_of_atoms": 0.5, "formation_energy_eV_per_atom": -1.61, "structure_is_by_analogy": true}, {"formula": "AlCl3", "space_group": "C2/m", "share_of_atoms": 0.333, "formation_energy_eV_per_atom": -1.856, "structure_is_from": "the Materials Project"}, {"formula": "GaCl2", "space_group": "C2/m", "share_of_atoms": 0.125, "formation_energy_eV_per_atom": -1.258, "structure_is_by_analogy": true}, {"formula": "Ga", "share_of_atoms": 0.042}], "energy_above_that_mixture_meV_per_atom": 76}, "structure": {"cell": {"a": 7.05, "c": 9.342}, "sites": [["In", "1a", 0, 0, 0], ["Ga", "1b", 0, 0, 0.5], ["Al", "2d", "1/3", "2/3", 0.1857], ["Cl", "2d", "1/3", "2/3", 0.9585], ["Cl", "6i", 0.1686, 0.8314, 0.2679]], "relaxed_in": "r²SCAN+rVV10", "before_relaxation": {"source": "a calculated one from the Alexandria database", "space_group": "P-3m1", "cell": {"a": 7.256, "c": 9.532}, "sites": [["In", "1a", 0, 0, 0], ["Ga", "1b", 0, 0, 0.5], ["Al", "2d", "1/3", "2/3", 0.1939], ["Cl", "2d", "1/3", "2/3", 0.9704], ["Cl", "6i", 0.171, 0.829, 0.2724]]}}, "notes_on_the_results": {"notes": ["Through its 6 Cl, In shares faces with 2 Ga, and corners with 6 Al. Through its 6 Cl, Ga shares faces with 2 In, and corners with 6 Al. Through its 4 Cl, Al shares corners with 3 In and 3 Ga.", "The GaCl₂ in the mixture lies 30 meV per atom below a measured form, which is in space group Pnna (COD 2107309).", "No moments survive from a start with parallel spins.", "The band gap is indirect, from K to Γ. The least direct gap lies at M."], "on_the_method": {"known_error": "On compounds with a large volume per atom in our tests, it missed measured formation enthalpies by 0.06 eV per atom and volumes by 1.7% on average. Its competing phases and elements may have used any of our builds. Put on one zero, their energies agreed within 0.13 meV per atom in nine of ten, but about one magnetic run in fifty ended in another state."}}, "run_times": {"relaxation_and_ground_state": ["The learned potential PET-MAD, first guess at the structure, which DFT may not use (12 atoms): 13 s on 4 vCPUs (AMD EPYC).", "r²SCAN+rVV10 single point (12 atoms, 36 k-points, spin-polarised): 26 s on 4 vCPUs (Intel Xeon).", "r²SCAN+rVV10 relaxation, 2 runs (12 atoms): 9 s (108 k-points, 2 steps) and 13 s (36 k-points, 7 steps) on 16 vCPUs (Intel Xeon).", "r²SCAN+rVV10 single point with band energies, 2 runs (12 atoms, 36 k-points): 17 s (bands at 16 k-points) and 27 s (bands at 25 k-points) on 4 vCPUs (Intel Xeon).", "Together these used 11 vCPU-minutes."]}}